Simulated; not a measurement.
{"formula": "ReSi", "space_group": "P2_13", "property": "relaxed structure and ground state", "method": {"name": "r²SCAN", "program": "dft", "spin_orbit_shift_from": {"band gap": "r²SCAN+SOC", "formation energy": "r²SCAN+SOC"}, "in_general": "The crystal is relaxed with density functional theory in a plane-wave PAW code, using r²SCAN, a meta-GGA functional, with spin. DFT starts from a learned potential's guess (PET-MAD or PET-OMat) where that lies near the starting structure, and from the starting structure too where the guess goes far. A few collinear magnetic orders are tried wherever a moment survives, and the relaxation keeps the starting symmetry unless such an order lowers it. All this is at 0 K, for perfectly ordered crystals, without zero-point energy, spin–orbit coupling, a Hubbard U or long-range dispersion forces."}, "values": {"volume_Å3_per_atom": 13.55, "density_g_per_cm3": 13.13, "formation_energy_eV_per_atom": -0.293, "cohesive_energy_eV_per_atom": 6.4, "band_gap_eV": 0.0, "formation_energy_with_spin_orbit_eV_per_atom": -0.254, "band_gap_with_spin_orbit_eV": 0.0, "magnetic_order": "none"}, "structure": {"cell": {"a": 4.768}, "sites": [["Re", "4a", 0.1157, 0.1157, 0.1157], ["Si", "4a", 0.4055, 0.4055, 0.4055]], "relaxed_in": "r²SCAN", "starting_structure": "a measured one from the Crystallography Open Database", "before_relaxation": {"space_group": "P2_13", "cell": {"a": 4.775}, "sites": [["Re", "4a", 0.11, 0.11, 0.11], ["Si", "4a", 0.41, 0.41, 0.41]]}}, "measured": ["Measured at an unlisted temperature: a = 4.775 Å (McNees and Searcy, Journal of the American Chemical Society 77, 5290, 1955; COD 4124670). The relaxed volume is 0.4% smaller. In the measured cell, the relaxed fractional coordinates put every atom within 0.05 Å of its measured place."], "notes_on_the_results": {"notes": ["Relaxed ReSi: space group P2_13, 8 atoms in the primitive cell, 13.55 Å³ per atom, 13.13 g/cm³", "Neighbours: Re has 7 Si (1 at 2.39, 3 at 2.50 and 3 at 2.68 Å) and 6 Re at 2.92 Å. Si has 7 Re (1 at 2.39, 3 at 2.50 and 3 at 2.68 Å). The shortest Si–Si distance is 2.95 Å.", "Formation energy: −0.293 eV per atom, from hcp Re (space group P6_3/mmc) and Si (space group Fd-3m).", "Magnetism: no moments. No lower state came from starting with parallel or opposed spins.", "Band gap (r²SCAN): none, so it is a metal. The density of states at the Fermi level, averaged over about 0.1 eV, is 0.62 per eV per atom.", "In r²SCAN it is a metal with spin–orbit coupling and without it. The coupling raises the density of states at the Fermi level by 0.07 per eV per atom, to 0.69.", "In r²SCAN the coupling raises the formation energy by 0.039 eV per atom, to −0.254."]}, "run_times": {"this_calculation": ["r²SCAN single point, 6 runs (8 atoms): from 5 s (432 k-points, light settings) to 9 s (432 k-points, spin-polarised, light settings) on 4 vCPUs (AMD EPYC), summing to 43 s.", "r²SCAN single point, 5 runs (spin-polarised, light settings): from 9 s (8 atoms, 432 k-points) to 24 s (16 atoms, 216 k-points) on 16 vCPUs, summing to 75 s.", "r²SCAN relaxation (8 atoms, 432 k-points, 4 steps): 8 s on 4 vCPUs (AMD EPYC).", "r²SCAN single point with band energies (8 atoms, 432 k-points, bands at 121 k-points): 10 s on 4 vCPUs (AMD EPYC).", "r²SCAN single point with density of states (8 atoms, 250 k-points, 2,000-point k-mesh for the density of states): 10 s on 4 vCPUs (AMD EPYC).", "r²SCAN+SOC single point with density of states (8 atoms, 250 k-points, 2,000-point k-mesh for the density of states): 14 s on 16 vCPUs (Intel Xeon).", "Together these used 28 vCPU-minutes."]}}